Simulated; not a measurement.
{"formula": "Sr2CuAu", "space_group": "P2_1/m", "property": "Mössbauer parameters", "of": {"nucleus": "197Au"}, "method": {"name": "r²SCAN", "program": "dft", "known_error": "Those of linear gold(I) were 11 to 38% too small, and those of square-planar gold(III) up to 1.9 mm/s off, most of all where the measured one is near zero."}, "notes": ["Spin–orbit coupling is left out, which can move the gradients at and beside Au. In our tests it moved some heavy elements' by next to nothing, and Bi's in Bi₂Se₃ by over half.", "The line was fitted to shifts from −1.47 to +2.45 mm/s, so one outside that range may be further off."], "structure": {"cell": {"a": 6.161, "b": 4.526, "c": 8.79, "beta": 109.68}, "sites": [["Sr", "2e", 0.2097, 0.25, 0.4295], ["Sr", "2e", 0.7117, 0.25, 0.9299], ["Cu", "2e", 0.6601, 0.25, 0.28], ["Au", "2e", 0.155, 0.25, 0.7812]], "relaxed_in": "r²SCAN", "starting_structure": "a calculated one from the Alexandria database"}, "values": {"sites": {"Au": {"isomer_shift_mm_per_s": null, "quadrupole_splitting_mm_per_s": 1.74, "Vzz_1e21_V_per_m2": 15.1, "asymmetry": 0.74, "Vzz_axis": "at 90° to its shortest bond (to Cu)"}}}, "ground_state": {"method": "r²SCAN", "program": "dft", "energy_above_hull_meV_per_atom": 20, "magnetic_order": "none"}, "notes_on_the_results": {"notes": ["The parameters are for atoms at rest. Velocities are for the γ ray of 77.3 keV. The splitting has the sign of eQVzz, for the ground level's tabulated quadrupole moment Q of +547 mb (Stone, IAEA, INDC(NDS)-0833, 2021).", "At Au the isomer shift comes out as +6.59 mm/s.", "At Au, a coarser mesh of k-points changes the quadrupole splitting by 0.10 mm/s.", "By Löwdin's projections in the DFT code, Au's d orbitals hold 9.69 electrons, and dxy + dx²−y² − (dxz + dyz)/2 − dz² is 0.00, with z along the axis of Vzz. These counts move charge from anions to cations, so they compare only between sites with like neighbours, and to about 0.03 electron. A positive imbalance makes Vzz more positive, but uneven p orbitals, which aren't counted, often outweigh it.", "The isomer shift is against a source in Pt, from the density at the nucleus by a straight line that is fitted to the measured shifts of 12 sites. It misses those by nearly a fifth of their range, so the shift isn't given as a value."]}, "run_times": {"this_property": ["r²SCAN single point with electric field gradients (8 atoms, 1,728 k-points): 62 s on 16 vCPUs (Intel Xeon).", "r²SCAN single point with electric field gradients on a coarser k-mesh as a check (8 atoms, 864 k-points): 1.8 min on 4 vCPUs (Intel Xeon).", "r²SCAN single point (8 atoms, 378 k-points): 15 s on 16 vCPUs (AMD EPYC).", "Together these used 28 vCPU-minutes."]}}